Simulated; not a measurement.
{"series": "Films of WNi4 (space group I4/m) with diffuse faces", "what_changes": "the face and the current's direction", "about": "These values are gathered from the members' own records, and the series may have further members that aren't given here. A pair of members is compared in the methods that have both. The methods disagree on it if two put it in opposite orders, each by more than any stated margin, and it's otherwise too close to tell if one is within that margin. Signs are counted likewise. A percentage is null where the mean size is within the margin. Agreement between methods doesn't show that they're right.", "quantities": [{"quantity": "the resistivity at 10 nm and 295 K, in µΩ cm", "methods_and_checks": ["Plane-wave PAW DFT, on perfect crystals, each at its functional's own 0 K lattice. Each film or square line is a flawless single crystal at 295 K, with the bulk's bands, and with walls that are assumed to scatter every electron diffusely. Grain boundaries, liners, surface states and confinement are left out, so the narrowest widths only show that model's limit. It's solved in the relaxation-time approximation, in which each state takes the transport time of the nearest patch of the Fermi surface in the bulk's full Boltzmann solution for scattering by phonons. A mean is over 192 evenly spread orientations, as for long grains in series. This model passed its lab check on elemental metals' films. With diffuse faces the main method differed from 16 measured rises in resistivity of thin single-crystal films, of 6 elemental metals and nearly all from one laboratory, by 39% on average (12 too low), where our limit for passing is 50%, and gave about half of the one magnet's. It differed from 12 less certain values by a factor of 1.5 on average. An earlier study of this model missed a stricter limit on more films. Lines are unchecked. No compound has a firm check. The indices count a conventional cell whose a, b and c are 5.68, 5.68 and 3.52 Å."], "members": [{"member": "(001), with the current along [100]", "r²SCAN": 41.8, "PBEsol": 40.5, "RPBE": 44.8, "r²SCAN with spin–orbit coupling": 46.8}, {"member": "(001), with the current at right angles to [100]", "r²SCAN": 41.8, "PBEsol": 40.5, "RPBE": 44.8, "r²SCAN with spin–orbit coupling": 46.8}, {"member": "(100), with the current along [001]", "r²SCAN": 22.0, "PBEsol": 22.9, "RPBE": 25.1, "r²SCAN with spin–orbit coupling": 22.8}, {"member": "(100), with the current at right angles to [001]", "r²SCAN": 38.8, "PBEsol": 37.6, "RPBE": 42.0, "r²SCAN with spin–orbit coupling": 43.5}, {"member": "(110), with the current along [001]", "r²SCAN": 21.9, "PBEsol": 22.8, "RPBE": 25.0, "r²SCAN with spin–orbit coupling": 22.7}, {"member": "(110), with the current at right angles to [001]", "r²SCAN": 39.8, "PBEsol": 38.8, "RPBE": 43.2, "r²SCAN with spin–orbit coupling": 44.3}, {"member": "(101), with the current along [11-1]", "r²SCAN": 38.1, "PBEsol": 37.2, "RPBE": 41.3, "r²SCAN with spin–orbit coupling": 42.4}, {"member": "(101), with the current at right angles to [11-1]", "r²SCAN": 38.8, "PBEsol": 37.8, "RPBE": 41.9, "r²SCAN with spin–orbit coupling": 43.3}, {"member": "(111), with the current along [10-1]", "r²SCAN": 36.2, "PBEsol": 35.4, "RPBE": 39.3, "r²SCAN with spin–orbit coupling": 40.0}, {"member": "(111), with the current at right angles to [10-1]", "r²SCAN": 38.3, "PBEsol": 37.3, "RPBE": 41.4, "r²SCAN with spin–orbit coupling": 42.7}], "agreement": {"margin": 0.3, "all methods": {"on_each_member's_sign": {"agree": 10, "disagree": 0}, "on_each_pair's_order": {"agree": 40, "disagree": 0, "too_close_to_tell": 5}}, "PBEsol against r²SCAN": {"on_each_member's_sign": {"agree": 10, "disagree": 0}, "on_each_pair's_order": {"agree": 40, "disagree": 0, "too_close_to_tell": 5}, "mean_difference": -0.67, "mean_absolute_difference_as_percent_of_the_mean_size": 2.9, "mean_absolute_difference_in_changes_between_members_as_percent_of_their_mean_size": 11.1}, "RPBE against r²SCAN": {"on_each_member's_sign": {"agree": 10, "disagree": 0}, "on_each_pair's_order": {"agree": 41, "disagree": 0, "too_close_to_tell": 4}, "mean_difference": 3.13, "mean_absolute_difference_as_percent_of_the_mean_size": 8.8, "mean_absolute_difference_in_changes_between_members_as_percent_of_their_mean_size": 1.6}, "r²SCAN with spin–orbit coupling against r²SCAN": {"on_each_member's_sign": {"agree": 10, "disagree": 0}, "on_each_pair's_order": {"agree": 41, "disagree": 0, "too_close_to_tell": 4}, "mean_difference": 3.78, "mean_absolute_difference_as_percent_of_the_mean_size": 10.6, "mean_absolute_difference_in_changes_between_members_as_percent_of_their_mean_size": 21.4}}}]}